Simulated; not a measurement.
{"formula": "FeNb4S8", "space_group": "P6_3/mmc", "property": "surface energy and work function", "of": {"face": "(0 0 0 1)", "termination": "half a plane of Fe, with 4 S at 1.47 Å beneath it as cut"}, "method": {"name": "r²SCAN on a slab", "program": "dft", "known_error": "In our r²SCAN tests on four faces of Fe and Ni, work functions were 0.25 to 1.0 eV too low, and Fe's mean surface energy matched measurement; other magnets' are untested."}, "notes": ["The slab was started in the crystal's magnetic order, and no other was tried at the face.", "The surface stress is rough: in our test on one face of a metal, it went from 0.8 to 1.9 N/m with the mesh and the thickness.", "The moments are sizes, for each element's outermost atoms, however deep those lie. Each is within a sphere whose radius is about 0.4 of its atom's shortest bond, so a change in that bond at the face changes the value by that alone.", "The cut leaves half of one plane on each side, and a face that ends in a whole plane can have very different values.", "The cut breaks 7.7 Fe–S (2.44 to 2.45 Å) and 2.6 Fe–Nb (3.03 Å) bonds per nm², for the two new faces together.", "The slab is bare and stoichiometric. A learned potential (PET-OMat) chose its cut and starting positions, from which r²SCAN relaxed it. A reconstruction may have been missed, and no other thickness was tried.", "The remaining notes are on the crystal's structure and ground state.", "Without a U, r²SCAN can turn an insulating sulfide or selenide with moments into a metal, as r²SCAN did GaV₄S₈ in our tests, though most such metals had no gap in HSE06 either.", "r²SCAN can give a metal moments that are too large, or that the real one lacks, and can choose the wrong order."], "caution": "The crystal's structure or ground state is in some doubt; see the notes after the results.", "values": {"surface_energy_J_per_m2": 0.49, "work_function_eV": 4.78, "tensile_surface_stress_averaged_over_directions_N_per_m": -0.1, "outer_atoms_move_out_from_slab_middle_A": {"Fe": -0.35}, "moment_within_spheres_of_topmost_atoms_μB": {"Fe": 2.99}, "their_moment_within_spheres_in_the_crystal_μB": {"Fe": 3.5}}, "structure": {"cell": {"a": 6.707, "c": 12.121}, "sites": [["Fe", "2a", 0, 0, 0], ["Nb", "2b", 0, 0, 0.25], ["Nb", "6h", 0.4946, 0.9892, 0.25], ["S", "4f", "1/3", "2/3", 0.1196], ["S", "12k", 0.1676, 0.3352, 0.6221]], "relaxed_in": "r²SCAN", "starting_structure": "a calculated one from the Materials Project", "slab": {"atoms": 52, "thickness_A": 12.1, "surface_cell": {"a": 6.7, "b": 11.62, "gamma": 90.0}}}, "ground_state": {"method": "r²SCAN", "program": "dft", "energy_above_hull_meV_per_atom": 0, "magnetic_order": "antiferromagnetic"}, "notes_on_the_results": {"notes": ["Another cut of this face gives 0.52 J/m², as the mean of its two sides.", "The remaining notes are on the crystal's structure and ground state.", "Learned potentials relaxed some other structures of this formula and put them higher, and DFT didn't calculate them, so one may still be lower."]}, "run_times": {"this_property": ["The learned potential PET-OMat, first guess at the structure, which DFT may not use (52 atoms): 11 s on 4 vCPUs (AMD EPYC).", "The learned potential PET-OMat, screening and relaxations of candidate slabs, 5 runs: from 10 s (at most 96 atoms) to 7.4 min (at most 156 atoms, 6 faces) on 16 vCPUs (AMD EPYC), summing to 13 min.", "r²SCAN relaxation in a fixed cell, 5 runs (spin-polarised, cell with vacuum): from 3.7 min (52 atoms, 18 k-points, 9 steps) to 43 min (104 atoms, 9 k-points, 15 steps) on 16 vCPUs (AMD EPYC), summing to 78 min.", "r²SCAN single point, 8 runs (spin-polarised): from 2.5 min (52 atoms, 45 k-points, cell with vacuum) to 24 min (104 atoms, 20 k-points, cell with vacuum) on 16 vCPUs (AMD EPYC), summing to 59 min.", "Together these used 40 vCPU-hours.", "These runs were for 5 cuts of its faces together."]}}